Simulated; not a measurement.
{"formula": "Fe3Sn2S2", "space_group": "R-3m", "property": "relaxed structure and formation energy", "method": {"name": "r²SCAN", "program": "dft", "known_error": "On magnetic metals in our tests, it missed measured formation enthalpies by 0.08 eV per atom and volumes by 2% on average. Its competing phases and elements may have used any of our builds. Put on one zero, their energies agreed within 0.13 meV per atom in nine of ten, but about one magnetic run in fifty ended in another state."}, "notes": ["A learned potential took the relaxation's first steps, and DFT finished it. No distortion of lower symmetry was looked for, except any that an order of spins or orbitals brings, so the crystal may be unstable against one.", "The values with spin–orbit coupling rest on a further run, with no atom moved and the spins started along c. All the others leave it out.", "The hull is built from a list of measured and predicted phases of these elements, in the same method. Most of those were relaxed by a learned potential and then loosely by DFT, which in a few left the potential's cell as it was.", "In our tests the cohesive energies of 22 transition metals missed by 0.4 eV per atom on average, and a compound carries its elements' errors in proportion.", "The states at the Fermi level are averaged over about 0.1 eV.", "A label such as Sn1 counts that element's sites, in the structure's order.", "Our list of phases has no other structure of this formula, so none was compared.", "r²SCAN can give a metal moments that are too large, or that the real one lacks, and can choose the wrong order.", "r²SCAN puts the magnetic metals Cr, Fe and Co too low in energy beside many of their compounds, so this crystal's energy above the hull may be too high."], "values": {"formation_energy_eV_per_atom": -0.203, "energy_above_hull_meV_per_atom": 111, "cohesive_energy_eV_per_atom": 3.98, "band_gap_eV": 0.0, "states_at_fermi_level_per_eV_per_atom": 0.45, "unenhanced_sommerfeld_coefficient_mJ_per_K2_per_mol_of_atoms": 1.06, "density_g_per_cm3": 6.54, "volume_Å3_per_atom": 17.01, "magnetic_order": "ferromagnetic", "kind_of_order_is_decided_in_this_method": true, "net_moment_μB_per_formula_unit": 7.37, "formation_energy_with_spin_orbit_eV_per_atom": -0.201, "band_gap_with_spin_orbit_eV": 0.0, "states_at_fermi_level_with_spin_orbit_per_eV_per_atom": 0.43, "dimensions_of_bonding": 3, "is_polar": false, "nearest_neighbours_Å": {"Fe–S": 2.25, "Fe–Sn": 2.75}, "neighbours": {"Fe": "2 S at 2.25 Å (180° apart), 4 Fe at 2.75 Å and 4 Sn (2 at 2.75 and 2 at 2.77 Å)", "Sn1": "6 Fe at 2.77 Å and 6 S at 3.25 Å [2 more S at 3.87 Å]", "Sn2": "6 Fe at 2.75 Å and 2 S at 2.95 Å", "S": "3 Fe at 2.25 Å and 4 Sn (1 at 2.95 and 3 at 3.25 Å)"}, "shortest_distances_of_other_pairs_Å": {"Sn–Sn": 3.9}, "lowest_mixture_of_other_formulas": [{"formula": "FeS", "space_group": "P4/nmm", "share_of_atoms": 0.571, "formation_energy_eV_per_atom": -0.55, "structure_is_from": "the Materials Project"}, {"formula": "Sn", "share_of_atoms": 0.286}, {"formula": "Fe", "share_of_atoms": 0.143}], "energy_above_that_mixture_meV_per_atom": 111}, "structure": {"cell": {"a": 5.5, "c": 13.636}, "sites": [["Fe", "9d", 0.5, 0, 0.5], ["Sn", "3a", 0, 0, 0], ["Sn", "3b", 0, 0, 0.5], ["S", "6c", 0, 0, 0.2839]], "relaxed_in": "r²SCAN", "before_relaxation": {"source": "a calculated one from the Alexandria database", "space_group": "R-3m", "cell": {"a": 5.339, "c": 13.374}, "sites": [["Fe", "9d", 0.5, 0, 0.5], ["Sn", "3a", 0, 0, 0], ["Sn", "3b", 0, 0, 0.5], ["S", "6c", 0, 0, 0.2818]]}}, "notes_on_the_results": {"notes": ["Through its 6 S, Sn1 shares edges with 6 Sn, and corners with 6 Sn (Sn–S–Sn 78°). Through its 2 S, Sn2 shares corners with 6 Sn (Sn–S–Sn 78°). That count leaves out Fe.", "The formation energy is relative to ferromagnetic bcc Fe, grey Sn and orthorhombic S₈.", "The relaxed crystal is itself among the listed phases, one built by analogy with a form of Co₃Sn₂S₂."]}, "run_times": {"relaxation_and_ground_state": ["The learned potential PET-OMat, first guess at the structure, which DFT may not use (7 atoms): 12 s on 4 vCPUs (AMD EPYC).", "r²SCAN single point, 9 runs: from 7 s (7 atoms, 7×7×7 k-mesh, light settings) to 22 s (7 atoms, 9×9×9 k-mesh, spin-polarised) on 4 vCPUs (AMD EPYC), summing to 2.0 min.", "r²SCAN single point, 8 runs (spin-polarised): from 10 s (14 atoms, 196 k-points, light settings) to 21 s (14 atoms, 256 k-points, light settings) on 16 vCPUs, summing to 2.1 min.", "r²SCAN relaxation, 3 runs (spin-polarised): from 12 s (14 atoms, 196 k-points, 5 steps) to 15 s (7 atoms, 7×7×7 k-mesh, 6 steps) on 16 vCPUs (AMD EPYC), summing to 42 s.", "r²SCAN single point with band energies (7 atoms, 9×9×9 k-mesh, bands at 189 k-points, spin-polarised): 11 s on 16 vCPUs (AMD EPYC).", "r²SCAN single point with density of states (7 atoms, 196 k-points, 1,568-point k-mesh for the density of states, spin-polarised): 12 s on 16 vCPUs (Intel Xeon).", "r²SCAN+SOC single point with density of states (7 atoms, 196 k-points, 1,568-point k-mesh for the density of states): 23 s on 16 vCPUs (AMD EPYC).", "Together these used 65 vCPU-minutes."]}}